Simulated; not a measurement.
{"formula": "Ti2Nb6Rh", "space_group": "C2/m", "property": "orbital make-up of the electronic states", "method": {"name": "r²SCAN, with Löwdin's projections of the states", "program": "our DFT code", "known_error": "In our tests on 61 crystals, our DFT code and VASP agreed within 0.05 eV on a centre and 1 point on a share nine times in ten, but another choice of orbitals often changes a share by 10 to 60% of itself, and typically moves a centre by 0.1 eV, or by 0.3 for an early metal's d and 0.7 for a metal's p."}, "notes": ["Our DFT code projects the states on free atoms' orbitals, made orthogonal by Löwdin's method, and our own script averages over energy, so counts and shares are approximate.", "A shell's centre is the mean energy of the middle 80% of its filled states, over all its element's atoms, and its marks are the means around their 10% and 90% points. Its count includes its share of the bonds, so a formally empty shell has one too.", "Energies are from the Fermi level, and states are counted down to −12 eV, or −17 for Ti 3d and Nb 4d. A shell may have gaps between its marks, so its centre is a mean and needn't be a level. Weight in a distant band can pull a mark far out, and the centre too.", "Densities of states are of both spins, and are converged to about 5%, except beside narrow peaks and in dips. Those at the Fermi level are averaged over about 0.1 eV, so beside a steep edge they take in its tail.", "The rest of the states lies in shells that aren't named, such as most elements' outer s, or in no orbital, as between the atoms. Most metals' empty p shells aren't projected on, so their neighbours' counts and shares take in part of that weight."], "structure": {"cell": {"a": 13.492, "b": 4.686, "c": 5.324, "beta": 113.47}, "sites": [["Ti", "4i", 0.1085, 0, 0.5342], ["Nb", "4i", 0.2236, 0, 0.117], ["Nb", "4i", 0.3344, 0, 0.6663], ["Nb", "4i", 0.4472, 0, 0.2259], ["Rh", "2a", 0, 0, 0]], "relaxed_in": "r²SCAN", "starting_structure": "a calculated one from the Alexandria database"}, "values": {"filled_shells": {"Ti 3d": {"electrons_per_atom": 2.8, "centre_eV": -1.43, "lower_mark_eV": -3.4, "upper_mark_eV": -0.2}, "Nb 4d": {"electrons_per_atom": 4.3, "centre_eV": -1.79, "lower_mark_eV": -3.6, "upper_mark_eV": -0.4}, "Rh 4d": {"electrons_per_atom": 8.2, "centre_eV": -3.22, "lower_mark_eV": -4.0, "upper_mark_eV": -1.5}}, "states_at_the_fermi_level_per_eV_per_atom": 1.17, "mean_states_per_eV_per_atom_in_ranges_from_the_fermi_level": {"−1.5 to 0 eV": 1.29, "−0.3 to 0 eV": 1.22, "0 to 0.3 eV": 1.03, "0 to 1.5 eV": 0.87}, "shares_at_the_fermi_level_percent": {"Nb 4d": 56, "Ti 3d": 27, "Rh 4d": 3, "the rest": 14}, "states_at_the_fermi_level_per_eV_per_atom_of_its_element": {"Ti 3d": 1.4, "Nb 4d": 0.98, "Rh 4d": 0.35}}, "ground_state": {"method": "r²SCAN", "program": "our DFT code", "energy_above_hull_meV_per_atom": 73, "magnetic_order": "none"}, "notes_on_the_results": {"notes": ["Within 1.5 eV of the Fermi level the density of states, per eV and atom and averaged over about 0.1 eV, is highest (1.49) at −0.75 eV. Within 1.5 eV of the Fermi level it is lowest (0.52) at +0.55 eV."]}, "run_times": {"this_property": ["Our DFT code, r²SCAN single point with density of states (9 atoms, 448 k-points, 3,150-point k-mesh for the density of states): 40 s on 16 vCPUs (AMD EPYC)."]}}